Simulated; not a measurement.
{"formula": "SrZrO3", "space_group": "P4mm", "property": "spontaneous polarisation and its reversal", "method": {"name": "r²SCAN, by the Berry phase along a path from a relaxed non-polar structure, at 0 K", "program": "The DFT code, with our own scripts for that structure, the path, the branch and the barrier", "known_error": "In our tests on 22 ferroelectric phases, the polarisation at 0 K was typically 28% from the one measured at finite temperature and usually too high, by half or more in all five with barriers under 5 meV per atom. At worst it was 6.6 times the measured one in SrBi₂Ta₂O₉ and 3.5 times in Sn₂P₂S₆, or 1.9 and 2.3 times other published values, which we took up only after seeing those misses. No measurement tests the barrier or the field."}, "notes": ["The polarisation is the change from the reference, a non-polar structure halfway to the reversed crystal, on the one branch that the Berry phase follows over 5 points of a path from there to the crystal, which are interpolated and not relaxed. It is the charge that this route carries, and one that moves other atoms, or turns whole molecules, can give another size or the opposite sign.", "The reference was relaxed with its symmetry held, and is given with its own axes, origin and order of sites.", "The shifts of the crystal's sites run from the reference to the crystal, and are measured from the mean of the O atoms.", "The reference is the top of the path. Another route could be easier.", "The ideal field comes from the path's steepest slope of the energy against the polarisation, with the whole crystal turning over at once. Real crystals switch at far lower fields, by moving the walls between domains, if they don't break down first.", "References were sought only in the crystal's primitive cell. An antipolar order that needs a larger cell wasn't tried, and could lie far lower, even below the crystal.", "The remaining notes are on the crystal's structure and ground state.", "The gap in r²SCAN is typically 20 to 30% too narrow, by our tests."], "structure": {"cell": {"a": 4.138, "c": 4.184}, "sites": [["Sr", "1a", 0, 0, 0], ["Zr", "1b", 0.5, 0.5, 0.4603], ["O", "1b", 0.5, 0.5, 0.9435], ["O", "2c", 0.5, 0, 0.4211]], "relaxed_in": "r²SCAN", "starting_structure": "a calculated one from the Materials Project"}, "values": {"spontaneous_polarisation_μC_per_cm2": 30.0, "switching_barrier_upper_bound_meV_per_atom": 2.2, "polar_well_depth_upper_bound_meV_per_atom": 2.2, "ideal_switching_field_upper_bound_MV_per_cm": 1.3, "its_components_along_the_axes_μC_per_cm2": {"c": 30.0}, "quanta_between_branches_μC_per_cm2": {"c": 93.6}, "shifts_along_the_polarisation_Å": {"Sr": 0.3, "Zr": 0.13, "O1": 0.06, "O2": -0.03}, "reference_band_gap_eV": 3.9, "reference_energy_above_the_crystal_meV_per_atom": 2.2, "reference_structure": {"space_group": "Pm-3m", "cell": {"a": 4.147}, "sites": [["Sr", "1a", 0, 0, 0], ["Zr", "1b", 0.5, 0.5, 0.5], ["O", "3c", 0, 0.5, 0.5]]}}, "ground_state": {"method": "r²SCAN", "program": "dft", "energy_above_hull_meV_per_atom": 49, "magnetic_order": "none"}, "notes_on_the_results": {"notes": ["The path has a gap at every point that was calculated.", "The remaining notes are on the crystal's structure and ground state.", "The crystal lies 49 meV per atom above another structure of this formula, a measured one (COD 1528398) in space group Pnma."]}, "run_times": {"this_property": ["r²SCAN relaxation (5 atoms, 128 k-points, 6 steps): 7 s on 4 vCPUs (Intel Xeon).", "r²SCAN single point (5 atoms, 9×9×9 k-mesh): 5 s on 4 vCPUs (Intel Xeon).", "r²SCAN single point with band energies, 2 runs (5 atoms, 128 k-points): 4 s (bands at 4 k-points) and 9 s (bands at 49 k-points) on 4 vCPUs (Intel Xeon).", "r²SCAN single point with Berry-phase polarisation, 5 runs (5 atoms, 6×6×6 k-mesh): 5 to 10 s each on 4 vCPUs (Intel Xeon), summing to 38 s.", "Together these used 4.2 vCPU-minutes."]}}